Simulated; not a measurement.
{"formula": "Bi2Se3", "space_group": "R-3m", "property": "a dopant's or impurity's charge states, levels and formation energy", "of": {"defect": "interstitial Ta"}, "series": ["Guests between the atoms in Bi2Se3 (R-3m)", "Ta between the atoms in different crystals"], "results": {"r²SCAN+rVV10": {"method": {"name": "r²SCAN+rVV10 supercell at one k-point, searched from several starting structures in PBEsol, with more supplied afterwards, corrected for its size, and set against HSE06's band edges, with the energies of the states that are stable or nearly so from a larger supercell of 95 atoms at four k-points", "program": "VASP 6.6.1 for the supercells and the alignment of the band edges, and our DFT code for the host's permittivities, gap in HSE06 and competing phases, with our own scripts for the search, the relaxations and the size correction", "known_error": "As it's run here, against 10 measured levels of interstitials (all in Si or Ge), this method was 0.08 eV off on average, or 7% of the gap (18% at worst), where guessing mid-gap is 27% off. Any that it didn't find in the gap (2) count as at its edge. That passed our mark. As it's run here, against 33 measured levels of 4d and 5d metals on a site (21 in Si or Ge), this method was 0.18 eV off on average, or 14% of the gap (35% at worst), and mostly too high, where guessing mid-gap is 26% off. Any that it didn't find in the gap (5) count as at its edge. That passed our mark. For impurities of all sorts it missed our pass mark in Ge, since it lacked over a fifth of the levels and it often mistook the change from one guest to another: 29 levels were 24% of the gap off on average, and mostly too high. The tests of the method as it's run here weren't blind: the calculation, and our rules for which values count, were refined after results on those cases had been seen, though nothing was fitted to them. Formation energies were checked only for 8 interstitial 3d metals in Si, and were 0.43 eV (16%) from measured ones on average, and mostly too low.", "formation_energies": "They are VASP's, all lowered by 0.06 eV, which is our DFT code's difference from it on single points at a charge of +5, each with its own elements. That is because VASP's PAW files here are lighter."}, "values": {"host_band_gap_in_HSE06_eV": 0.81, "stable_charges": [5, 3, 2], "further_charges_may_be_stable": true, "transition_levels": [{"charges": "+5/+3", "above_valence_band_eV": 0.67, "below_conduction_band_eV": 0.14}, {"charges": "+3/+2", "above_valence_band_eV": null, "below_conduction_band_eV": null}], "formation_energy_with_fermi_level_at_valence_band_top_eV": {"+5": -0.95, "+4": -0.27, "+3": 0.39, "+2": null}, "formation_energy_with_fermi_level_in_mid_gap_eV": 1.07, "growth_for_these_energies": {"favours_the_defect": "most", "chemical_potentials_from_elements_at_0_K_eV": {"Ta": -1.35}, "in_equilibrium_with": ["elemental Bi", "solid TaSe₂ from the Materials Project"]}, "unpaired_electrons": {"+5": 0, "+3": 2}}, "bader_charges": {"method": "Bader's partition of r²SCAN+rVV10's density in our DFT code, on VASP's structures and spins, in units of e. They are usually much smaller than formal charges.", "by_the_cell's_charge": {"+5": {"guest": 1.99, "nearest_neighbours": [{"element": "Se", "count": 6, "mean_charge": -0.81, "in_the_perfect_crystal": -0.78}]}, "+3": {"guest": 1.66, "nearest_neighbours": [{"element": "Se", "count": 6, "mean_charge": -0.76, "in_the_perfect_crystal": -0.66}]}}}, "second_code": {"method": "Our DFT code repeated the stable states in r²SCAN+rVV10 as single points on VASP's structures and spins, with its own PAW files and its own energies of the elements. It then searched each for a lower electronic state, with the spin free and the atoms held. The structures, the band edges, any change in a larger supercell and any hydrogen-like estimate are taken from the first calculation, so those aren't checked.", "levels_above_valence_band": {"(+5/+3)": {"VASP_eV": 0.67, "dft_eV": 0.68, "difference_as_percent_of_the_gap": 1.2}}, "formation_energy_from_the_elements_in_mid_gap": {"VASP_eV": -0.22, "dft_eV": -0.28, "difference_as_percent": -28.3}, "search_by_charge": {"+5": "It found no state more than 0.05 eV lower.", "+3": "It found no state more than 0.05 eV lower."}}}, "HSE06": {"method": {"name": "HSE06 supercell at one k-point, with the atoms relaxed from where r²SCAN+rVV10 left them after a search in PBEsol, and from the structures that were supplied afterwards, and corrected for its size, with r²SCAN+rVV10's changes of energy in a larger supercell of 95 atoms at four k-points", "program": "Our DFT code, after the semilocal runs in VASP 6.6.1, with our own scripts for the search, the relaxations and the size correction", "known_error": "As it's run here, against 9 measured levels of interstitials (all in Si or Ge), this method was 0.13 eV off on average, or 12% of the gap (28% at worst), where guessing mid-gap is 26% off. Any that it didn't find in the gap (2) count as at its edge. That missed our pass mark, since it lacked over a fifth of the levels. It gave no value for 1 more. As it's run here, against 33 measured levels of 4d and 5d metals on a site (21 in Si or Ge), this method was 0.12 eV off on average, or 10% of the gap (32% at worst), and mostly too high, where guessing mid-gap is 26% off. Any that it didn't find in the gap (6) count as at its edge. That passed our mark. For impurities of all sorts it missed our pass mark in Ge, since it lacked over a fifth of the levels and it often mistook the change from one guest to another: 30 levels were 24% of the gap off on average, and mostly too high. The tests of the method as it's run here weren't blind: the calculation, and our rules for which values count, were refined after results on those cases had been seen, though nothing was fitted to them."}, "values": {"host_band_gap_eV": 0.84, "stable_charges": null, "transition_levels": [{"charges": "+5/+4", "above_valence_band_eV": 0.73, "below_conduction_band_eV": 0.11}, {"charges": "+4/+3", "above_valence_band_eV": null, "below_conduction_band_eV": null}, {"charges": "+3/+2", "above_valence_band_eV": null, "below_conduction_band_eV": null}, {"charges": "+2/+1", "above_valence_band_eV": null, "below_conduction_band_eV": null}, {"charges": "+1/0", "above_valence_band_eV": null, "below_conduction_band_eV": null}]}}, "DD-RSH-CAM": {"method": {"name": "DD-RSH-CAM supercell at one k-point, with the atoms relaxed from where r²SCAN+rVV10 left them after a search in PBEsol, and from the structures that were supplied afterwards, and corrected for its size, with r²SCAN+rVV10's changes of energy in a larger supercell of 95 atoms at four k-points", "program": "Our DFT code, after the semilocal runs in VASP 6.6.1, with our own scripts for the search, the relaxations and the size correction", "known_error": "As it's run here, against 9 measured levels of interstitials (all in Si or Ge), this method was 0.23 eV off on average, or 20% of the gap (54% at worst), and mostly too high, where guessing mid-gap is 26% off. Any that it didn't find in the gap (2) count as at its edge. That missed our pass mark, since it lacked over a fifth of the levels. It gave no value for 1 more. As it's run here, against 31 measured levels of 4d and 5d metals on a site (21 in Si or Ge), this method was 0.17 eV off on average, or 13% of the gap (32% at worst), and mostly too high, where guessing mid-gap is 25% off. Any that it didn't find in the gap (6) count as at its edge. That passed our mark. It gave no value for 2 more. For impurities of all sorts it missed our pass mark in Ge, since it lacked over a fifth of the levels and it often mistook the change from one guest to another: 30 levels were 23% of the gap off on average, and mostly too high. The tests of the method as it's run here weren't blind: the calculation, and our rules for which values count, were refined after results on those cases had been seen, though nothing was fitted to them."}, "values": {"host_band_gap_eV": 0.75, "stable_charges": null, "transition_levels": [{"charges": "+5/+4", "above_valence_band_eV": 0.62, "below_conduction_band_eV": 0.13}, {"charges": "+4/+3", "above_valence_band_eV": 0.7, "below_conduction_band_eV": 0.05}, {"charges": "+3/+2", "above_valence_band_eV": null, "below_conduction_band_eV": null}, {"charges": "+2/+1", "above_valence_band_eV": null, "below_conduction_band_eV": null}, {"charges": "+1/0", "above_valence_band_eV": null, "below_conduction_band_eV": null}]}}}, "agreement": "This defect has no settled list of stable charges in HSE06 or DD-RSH-CAM, so the functionals aren't compared on those, or on whether it has donor or acceptor levels. The one level that can be compared is (+5/+4): HSE06 and DD-RSH-CAM put it 87% and 83% of the way up their gaps, and differ by 4% of the gap. Levels that aren't settled in r²SCAN+rVV10, HSE06 and DD-RSH-CAM are left out of this comparison, and may differ more. These results aren't independent: they share the structures that were supplied, the hybrids otherwise start from r²SCAN+rVV10's structures and spins, or from each other's, and try no other charge, and r²SCAN+rVV10 takes HSE06's band edges.", "formation_energy_from_the_elements_in_mid_gap": {"about": "The guest comes from its element at 0 K, and any atom that it replaces returns to its own, so no compound limits their chemical potentials. The Fermi level is in the middle of HSE06's gap, and each method has its own lowest charge there. The elements have r²SCAN's structures and magnetic orders in each method, but for weak moments and moves worth under 0.05 eV, and any change that r²SCAN found in a larger supercell is added in each, unless the notes on HSE06 say otherwise. Unless it's noted otherwise, the r²SCAN and rev-vdW-DF2 values are VASP's, shifted by our DFT code's difference from it on single points in r²SCAN. The HSE06 value comes from the same code and supercells as its levels, with no dispersion forces. The rev-vdW-DF2 value comes from single points in VASP on r²SCAN's structures and spins, at each charge within 0.5 eV of the lowest in r²SCAN. HSE06's and rev-vdW-DF2's formation energies haven't been checked against measurements.", "r²SCAN+rVV10": {"program": "VASP, shifted towards our DFT code", "charge": 5, "energy_eV": -0.28}, "HSE06": {"no_value": "It isn't settled in this method."}, "rev-vdW-DF2": {"program": "VASP, shifted towards our DFT code", "charge": 5, "energy_eV": -0.02}, "agreement": {"on_the_sign": "too near zero to tell", "spread_eV": 0.26, "spread_as_percent_of_the_mean_size": 173}}, "explaining_quantities": {"about": "These are for the first supercell, and the charges that came out stable, except those whose energy is only an estimate. Each functional relaxes from the last one's structure, and stops once it's predicted to gain under 8 meV more (16 in r²SCAN, after its first step), so distances may be a few hundredths of an Å off its own minimum, or still the last one's. One k-point can split bonds that should be equal, by as much as 6% for a soft centre in a narrow gap, and so a splitting of that size doesn't show a real distortion. A guest's move off its site may be false too. Orbitals are Kohn–Sham ones at the supercell's one k-point, which misses the band edges, and count from that functional's own valence-band top with no correction for the cell's charge, so they aren't transition levels. The nearest atoms needn't all be bonded.", "host_band_edges_on_r²SCAN+rVV10's_structure_with_the_mean_potentials_aligned": {"r²SCAN+rVV10": {"valence_band_top_eV": 0.0, "conduction_band_bottom_eV": 0.59}, "HSE06": {"valence_band_top_eV": -0.17, "conduction_band_bottom_eV": 0.64}}, "host_static_permittivity_in_r²SCAN_principal_values": [14.5, 81.7, 81.7], "r²SCAN+rVV10": {"moments_and_shares": "within VASP's atomic spheres", "by_charge": {"+5": {"no_atom_moved_in_this_functional": true, "nearest_atoms_Å": {"Se": [2.52, 2.55, 2.59, 2.64, 2.66, 2.69]}, "largest_move_of_a_host_atom_Å": 2.93, "the_cell's_moment_μB": 0, "highest_filled_orbital": {"eV": -0.34, "percent_on_the_guest": 1}, "lowest_empty_orbital": {"eV": 0.98, "percent_on_the_guest": 27}}, "+3": {"nearest_atoms_Å": {"Se": [2.63, 2.63, 2.63, 2.65, 2.65, 2.65]}, "largest_move_of_a_host_atom_Å": 0.43, "the_cell's_moment_μB": 2, "moment_on_the_guest_μB": 1.01, "highest_filled_orbital": {"eV": 0.64, "percent_on_the_guest": 53}, "lowest_empty_orbital": {"eV": 1.0, "percent_on_the_guest": 25}}}}, "HSE06": {"moments_and_shares": "Hirshfeld's and Voronoi's, in our DFT code", "by_charge": {"+5": {"is_settled": false, "nearest_atoms_Å": {"Se": [2.51, 2.54, 2.57, 2.62, 2.64, 2.67]}, "largest_move_of_a_host_atom_Å": 2.92, "the_cell's_moment_μB": 0, "highest_filled_orbital": {"eV": -0.32, "percent_on_the_guest": 1}, "lowest_empty_orbital": {"eV": 1.33, "percent_on_the_guest": 9}}, "+4": {"is_settled": false, "nearest_atoms_Å": {"Se": [2.58, 2.61, 2.61, 2.66, 2.66, 2.68]}, "largest_move_of_a_host_atom_Å": 2.87, "the_cell's_moment_μB": 1, "moment_on_the_guest_μB": 0.66, "highest_filled_orbital": {"eV": 0.66, "percent_on_the_guest": 41}, "lowest_empty_orbital": {"eV": 1.35, "percent_on_the_guest": 2}}}}, "DD-RSH-CAM": {"moments_and_shares": "Hirshfeld's and Voronoi's, in our DFT code", "by_charge": {"+5": {"is_settled": false, "nearest_atoms_Å": {"Se": [2.51, 2.54, 2.57, 2.62, 2.64, 2.66]}, "largest_move_of_a_host_atom_Å": 2.92, "the_cell's_moment_μB": 0, "highest_filled_orbital": {"eV": -0.35, "percent_on_the_guest": 1}, "lowest_empty_orbital": {"eV": 1.21, "percent_on_the_guest": 9}}, "+4": {"is_settled": false, "nearest_atoms_Å": {"Se": [2.58, 2.61, 2.61, 2.66, 2.66, 2.69]}, "largest_move_of_a_host_atom_Å": 2.88, "the_cell's_moment_μB": 1, "moment_on_the_guest_μB": 0.66, "highest_filled_orbital": {"eV": 0.56, "percent_on_the_guest": 39}, "lowest_empty_orbital": {"eV": 1.24, "percent_on_the_guest": 2}}, "+3": {"is_settled": false, "nearest_atoms_Å": {"Se": [2.62, 2.62, 2.63, 2.64, 2.64, 2.64]}, "largest_move_of_a_host_atom_Å": 0.43, "the_cell's_moment_μB": 2, "moment_on_the_guest_μB": 1.19, "highest_filled_orbital": {"eV": 0.54, "percent_on_the_guest": 42}, "lowest_empty_orbital": {"eV": 1.22, "percent_on_the_guest": 10}}}}}, "structure": {"host": {"relaxed_in": "r²SCAN+rVV10", "relaxed_by": "our DFT code", "cell": {"a": 4.145, "c": 29.28}, "sites": [["Bi", "6c", 0, 0, 0.3994], ["Se", "3a", 0, 0, 0], ["Se", "6c", 0, 0, 0.2143]], "starting_structure": "a measured one from the Crystallography Open Database"}, "defect_in_r²SCAN+rVV10": {"supercell_vectors_Å": [[-10.362, 3.589, 0.0], [-4.145, -4.786, -9.76], [-6.217, -5.982, 9.76]], "the_16_nearest_atoms_from_the_guest_by_charge_Å": {"+5": [["Se", 0.02, 2.14, 1.32], ["Se", -1.86, -1.15, 1.32], ["Se", 1.9, -1.15, 1.33], ["Se", -1.77, 1.06, -1.66], ["Se", 1.86, 1.0, -1.62], ["Se", 0.01, -2.12, -1.66], ["Bi", 0.1, -0.04, -3.53], ["Bi", 2.11, 1.07, 3.33], ["Bi", -2.02, 1.16, 3.42], ["Bi", 0.02, -2.42, 3.41], ["Bi", -4.17, -0.18, -0.56], ["Bi", -2.02, 3.72, -0.54], ["Bi", 2.01, 3.71, -0.63], ["Bi", 2.2, -3.68, -0.55], ["Bi", -2.2, -3.68, -0.63], ["Bi", 4.31, -0.19, -0.54]], "+3": [["Se", -1.89, -1.07, -1.47], ["Se", -0.05, 2.2, -1.43], ["Se", 0.06, -2.2, 1.44], ["Se", 1.91, 1.07, 1.48], ["Se", -1.93, 1.06, 1.46], ["Se", 1.95, -1.06, -1.45], ["Bi", 0.02, -0.03, -3.38], ["Bi", 0.01, 0.03, 3.38], ["Se", -4.16, -2.37, 1.34], ["Se", 4.18, 2.37, -1.33], ["Se", 0.05, -4.83, -1.35], ["Se", -0.03, 4.83, 1.36], ["Bi", -2.16, -3.55, 2.86], ["Bi", 2.18, 3.56, -2.85], ["Se", -4.2, 2.47, -1.38], ["Bi", -1.98, -3.66, -2.92]]}}}, "notes": {"on all the methods": ["Charges from +5 to +1 were calculated, in a supercell of 50 atoms whose images lie 11.0 Å apart. There, at one mean-value k-point, away from Γ, VASP relaxed 122 defect structures with PBEsol, and then, with r²SCAN+rVV10, the best at each charge that the defect held. A relaxation stops, often at its first step in the second functional, once it is predicted to gain under 4 meV more in the first or 8 meV in the second (16 after its first step), and that gain is counted. One that runs out of steps may have up to 50 meV left. The size correction (after Kumagai and Oba) uses a static permittivity of 15 to 82 by axis. Of the structures in PBEsol, 96 began from random places, at charges of +5, +4, +3 and +2, and two of these came to no usable end. An earlier best structure at each such charge was also relaxed further in PBEsol, towards a tolerance of 0.2 meV. Where PBEsol left other forms near the best there, the lowest few were relaxed in r²SCAN+rVV10 too. That stage found no clearly lower state that is counted. Since the first supercell's size can decide between close structures, one more of them, at a charge of +5, was relaxed in r²SCAN+rVV10 in a larger one too. No clearly lower state came of that. After all that, two more structures were supplied, since other runs of ours suggested a lower state or a further stable charge. At +5 and +4 there were two that we had reached by relaxations, at this charge or others, from a starting structure with the guest in a host atom's place and that atom beside it. Each was relaxed in r²SCAN+rVV10 in the first supercell and, if it was sound there, in the larger one, which decides. That lowered r²SCAN+rVV10's own state by 0.25 eV at +5. At +4 it gave no clearly lower state that is counted in r²SCAN+rVV10. Each form that we had reached so was also tried in PBEsol at any nearby charge where it seemed promising, and only the best were supplied.", "But for what was supplied, only its likeliest places and some random ones were calculated, so a lower one may have been missed.", "A guest that takes a host atom's site, and leaves that atom between the others, can count as this defect too, but the search often misses such forms. The values aren't compared with those of the two as separate defects, which may cost less.", "Only the nearest neighbours are listed, so longer bonds may be left out.", "Every value leaves out spin–orbit coupling, which in r²SCAN+rVV10 narrows the host's gap by 0.55 eV (91%). It is strong in the 5d shell of Ta, so any level or spin that involves that shell is less sure.", "The host was relaxed with its symmetry kept. On a coarser k-mesh that both codes took, VASP's gap with the supercell's PAW files differs from our DFT code's in HSE06 by +0.001 eV (+0.1%), and in DD-RSH-CAM by +0.022 eV (+3.0%).", "DD-RSH-CAM's share of exact exchange comes from the electronic permittivity in r²SCAN, and wasn't made self-consistent. Fitted to the screening in the random-phase approximation on r²SCAN's bands, its inverse range is 1.19 Å⁻¹.", "Spin–orbit coupling closes the host's gap in r²SCAN, or nearly does, and may invert its bands, so that gap's change may understate how far the edges move.", "The search can still miss a lower structure. In 91 settled defects of a random sample, twelve further random starting structures at each charge that they held lowered the least energy at some Fermi level by over 0.1 eV in 11, in r²SCAN's first supercell. The median of those falls was 0.4 eV (17% of the gap), and the largest 1.9 eV. Counting unstable charges too, 27 of 424 states fell by over 0.1 eV. This record's search had one more round than was tested there, and how often that still misses a structure wasn't measured.", "To scale any error here, 0.1 eV is 12% of this crystal's gap in HSE06. The tests and other runs of ours that the methods' notes cite mostly used earlier builds of the programs."], "on r²SCAN+rVV10": ["Aligned by the mean electrostatic potential, HSE06's valence-band top lies 0.17 eV below r²SCAN+rVV10's, and its conduction-band bottom 0.05 eV above r²SCAN+rVV10's, whose gap is 0.59 eV with the supercell's settings. Unless it is said below, a deep level stays put while those edges move, so its depth changes by that edge's shift.", "With r²SCAN+rVV10, VASP also relaxed the states that are stable or nearly so in a larger supercell, of 95 atoms whose images lie 14.3 Å apart, and corrected them likewise. That changed their energies by +0.64 eV at +5, +0.58 eV at +4, +0.40 eV at +3 and +0.32 eV at +2. In that cell they and the perfect crystal were last relaxed with four k-points in place of one, which by itself changed their energies by up to 0.21 eV, except that a state with a trapped or a widely spread carrier kept one, and takes that change from a state without it. The results include those changes, while the structures are the first cell's. Any other charge takes the change of the nearest one that was repeated. Counting from the valence-band top, the first cell alone gave (+5/+4) at 0.74 eV; (+4/+3) not settled; (+3/+2) not settled; (+2/+1) not settled; (+1/0) not settled. A still larger cell might move the formation energy by up to as much again, either way.", "The level (+5/+3) takes more than one electron at once, but there the charge +4 lies 0.01 eV higher, so near that a negative U isn't shown. The level (+3/+2) isn't given: a further electron may well be held like the one before it, but this method can't show how deeply. It isn't known whether the defect can turn negative.", "At a charge of +3, with two unpaired electrons and 63% of the atoms' spin on one Ta, it has 6 Se at 2.64 Å. At a charge of +5, it has 6 Se at 2.52 to 2.69 Å, and one Bi atom has moved 2.9 Å away from it.", "From its element at 0 K, whatever else that would form, it costs 1.35 eV less.", "Where Ta has a partly filled d or f shell, its levels are less sure, since r²SCAN misplaces such a shell. At a charge of +5 the correction for the cell's size is 0.9 eV. It takes the charge as a point, and hasn't been tested here at so high a charge, so what rests on that state is less sure than usual.", "These further numbers aren't settled. By r²SCAN+rVV10's own states, at +5, +4, +3, +2 and +1, (+3/+2) lies 0.19 eV inside the conduction band, and (+2/+1) lies 0.64 eV inside the conduction band. A carrier in a wide orbital is counted from its band edge there, and moves with it from r²SCAN to HSE06. The energy of so spread an electron depends on the cell. At its one k-point, the perfect crystal's lowest empty level lies 0.52 eV above the conduction-band bottom.", "Whether a charge more negative than +2 is stable isn't known, since that turns on an energy that this method can't give.", "These numbers aren't settled, and are only for information. With the Fermi level at the valence-band top, the formation energy came out at 1.19 eV or less at a charge of +2, 2.00 eV or less at +1 and 2.80 eV or less at 0. A bound isn't a run's energy, but that of the next charge with a weakly bound carrier added.", "With the Fermi level less than 0.19 eV above the valence-band top its energy is below zero, so it would form until it had pushed the Fermi level back.", "The chemical potentials rest on energies at 0 K in r²SCAN+rVV10, by our DFT code, of the elements, the host and any competing phases, each relaxed within its symmetry and searched for lower magnetic states in small cells. Those phases were picked from lists of known and predicted crystals by earlier calculations and learned potentials' estimates, so one may have been missed. Unmeasured cells that seem to be only the host with a little of the guest weren't counted.", "At a charge of +5 it has in effect taken one Bi's site in the first supercell, so the atom without a site is the host's."], "on HSE06": ["Our DFT code then relaxed the perfect cell and nine of the defect's structures in HSE06, on the same lattice but without dispersion forces. The perfect cell's atoms moved by up to 0.03 Å, which gained 0.04 eV, and the defect's structures were given the same moves beforehand. The valence-band top and the gap of 0.84 eV are HSE06's by our DFT code for the crystal's own cell, whose atoms were relaxed likewise, but on a k-mesh and with its symmetry kept. That widened the gap by 0.03 eV.", "At each structure's end our DFT code searched for a lower electronic state, with the net spin free. The atoms were held in that search, so it can miss a state that is lower only once they have moved. At a charge of +2 the state that counts is that search's, with three unpaired electrons, and lies 0.06 eV below the state with one unpaired electron from which the search began, which is part of its gain on relaxing. At a charge of +1 it found a state 0.19 eV lower, with a net moment of 2.0 μB, which isn't counted, since a carrier is in a band or a wide orbital there, which gains too much by exchange with itself in so small a cell.", "Last, this hybrid relaxed the defect straight from each supplied structure. At +5 and +4 that gave the state that counts, whose gain on relaxing is from there.", "With r²SCAN+rVV10, VASP also relaxed the states that are stable or nearly so in a larger supercell, of 95 atoms whose images lie 14.3 Å apart, and corrected them likewise. That changed their energies by +0.64 eV at +5, +0.58 eV at +4, +0.40 eV at +3 and +0.32 eV at +2. In that cell they and the perfect crystal were last relaxed with four k-points in place of one, which by itself changed their energies by up to 0.21 eV, except that a state with a trapped or a widely spread carrier kept one, and takes that change from a state without it. HSE06 wasn't run in that cell, and its energies at those charges are given the same changes. Any other charge takes the change of the nearest one that was repeated. But the hybrid's state takes +0.46 eV at +4 instead, which is r²SCAN+rVV10's change for another of its structures or spins.", "As the Fermi level rises through the gap, the defect's charge seems to go from +5 to +4, then +3, then +2, then +1, then 0. (+5/+4) lies 0.73 eV above the valence-band top and 0.11 eV below the conduction-band bottom. (+4/+3) isn't settled: at a charge of +3, a further electron may well be held like the one before it, but this method can't show by how much. (+3/+2) isn't settled: at a charge of +3, a further electron may well be held like the one before it, but this method can't show by how much. (+2/+1) isn't settled: at a charge of +2, a further electron may well be held like the one before it, but this method can't show by how much. (+1/0) isn't settled: at a charge of +1, a further electron may well be held like the one before it, but this method can't show by how much. It isn't known whether the defect can turn negative.", "Counting from the valence-band top, the study from r²SCAN+rVV10's energies, in HSE06's gap of 0.81 eV on r²SCAN's structure, has (+5/+3) at 0.67 eV; (+3/+2) not settled; (+2/+1) not settled; (+1/0) not settled. Not all of that study's levels are settled.", "At a charge of +4, with one unpaired electron and 66% of the atoms' spin on one Ta, it has 6 Se at 2.58 to 2.68 Å, and one Bi atom has moved 2.9 Å away from it. At a charge of +5, it has 6 Se at 2.51 to 2.67 Å, and one Bi atom has moved 2.9 Å away from it.", "The defect's own relaxation in HSE06 gained 0.02 eV at +5, 0.03 eV at +4, 0.02 eV at +3, 0.10 eV at +2 and 0.04 eV at +1.", "Where Ta has a partly filled d or f shell, its levels are less sure, since its starting structures and spins come mostly from semilocal functionals, and a hybrid too can misplace such a shell. At a charge of +5 the correction for the cell's size is 0.3 eV. It takes the charge as a point, and hasn't been tested here at so high a charge, so what rests on that state is less sure than usual.", "These further numbers aren't settled. By HSE06's own states, at +5, +4, +3, +2 and +1, (+4/+3) lies 0.04 eV inside the conduction band, (+3/+2) lies 0.22 eV inside the conduction band and (+2/+1) lies 0.66 eV inside the conduction band. The energy of so spread an electron depends on the cell. At its one k-point, the perfect crystal's lowest empty level lies 0.55 eV above the conduction-band bottom, and the electron gains up to 0.09 eV by exchange with itself.", "At a charge of +5 and +4 it has in effect taken one Bi's site in the first supercell, so the atom without a site is the host's."], "on DD-RSH-CAM": ["Our DFT code then relaxed the perfect cell and nine of the defect's structures in DD-RSH-CAM, on the same lattice but without dispersion forces. The perfect cell's atoms moved by up to 0.01 Å, which gained 0.01 eV, and the defect's structures were given the same moves beforehand. The valence-band top and the gap of 0.75 eV are DD-RSH-CAM's by our DFT code for the crystal's own cell, whose atoms were relaxed likewise, but on a k-mesh and with its symmetry kept. That widened the gap by 0.02 eV. DD-RSH-CAM's share of exact exchange falls from 100% at short range to 6% at long range, which is the inverse of the crystal's electronic permittivity, and is half way between at 0.4 Å.", "At each structure's end our DFT code searched for a lower electronic state, with the net spin free. The atoms were held in that search, so it can miss a state that is lower only once they have moved. At a charge of +2 the state that counts is that search's, with three unpaired electrons, and lies 0.08 eV below the state with one unpaired electron from which the search began, which is part of its gain on relaxing. At a charge of +1 it found a state 0.17 eV lower, with a net moment of 2.0 μB, which isn't counted, since a carrier is in a band or a wide orbital there, which gains too much by exchange with itself in so small a cell.", "Last, this hybrid relaxed the defect straight from each supplied structure. At +5 and +4 that gave the state that counts, whose gain on relaxing is from there.", "With r²SCAN+rVV10, VASP also relaxed the states that are stable or nearly so in a larger supercell, of 95 atoms whose images lie 14.3 Å apart, and corrected them likewise. That changed their energies by +0.64 eV at +5, +0.58 eV at +4, +0.40 eV at +3 and +0.32 eV at +2. In that cell they and the perfect crystal were last relaxed with four k-points in place of one, which by itself changed their energies by up to 0.21 eV, except that a state with a trapped or a widely spread carrier kept one, and takes that change from a state without it. DD-RSH-CAM wasn't run in that cell, and its energies at those charges are given the same changes. Any other charge takes the change of the nearest one that was repeated. But the hybrid's state takes +0.46 eV at +4 instead, which is r²SCAN+rVV10's change for another of its structures or spins.", "As the Fermi level rises through the gap, the defect's charge seems to go from +5 to +4, then +3, then +2, then +1, then 0. (+5/+4) lies 0.62 eV above the valence-band top and 0.13 eV below the conduction-band bottom. (+4/+3) lies 0.70 eV above the valence-band top and 0.05 eV below the conduction-band bottom. (+3/+2) isn't settled: at a charge of +2, a further electron may well be held like the one before it, but this method can't show by how much. (+2/+1) isn't settled: at a charge of +2, a further electron may well be held like the one before it, but this method can't show by how much. (+1/0) isn't settled: at a charge of +1, a further electron may well be held like the one before it, but this method can't show by how much. It isn't known whether the defect can turn negative.", "Counting from the valence-band top, the study from r²SCAN+rVV10's energies, in HSE06's gap of 0.8 eV, has (+5/+3) at 0.67 eV; (+3/+2) not settled; (+2/+1) not settled; (+1/0) not settled. That puts (+5/+3) 0.13 eV below HSE06's conduction-band bottom. Not all of that study's levels are settled.", "At a charge of +3, with two unpaired electrons and 60% of the atoms' spin on one Ta, it has 6 Se at 2.63 Å. At a charge of +4, with one unpaired electron and 65% of the atoms' spin on one Ta, it has 6 Se at 2.58 to 2.69 Å, and one Bi atom has moved 2.9 Å away from it. At a charge of +5, it has 6 Se at 2.51 to 2.66 Å, and one Bi atom has moved 2.9 Å away from it.", "The defect's own relaxation in DD-RSH-CAM gained 0.01 eV at +5, 0.01 eV at +4, 0.01 eV at +3, 0.12 eV at +2 and 0.02 eV at +1.", "Where Ta has a partly filled d or f shell, its levels are less sure, since its starting structures and spins come mostly from semilocal functionals, and a hybrid too can misplace such a shell. At a charge of +5 the correction for the cell's size is 0.3 eV. It takes the charge as a point, and hasn't been tested here at so high a charge, so what rests on that state is less sure than usual.", "These further numbers aren't settled. By DD-RSH-CAM's own states, at +5, +4, +3, +2 and +1, (+3/+2) lies 0.16 eV inside the conduction band, and (+2/+1) lies 0.63 eV inside the conduction band. The energy of so spread an electron depends on the cell. At its one k-point, the perfect crystal's lowest empty level lies 0.55 eV above the conduction-band bottom, and the electron gains up to 0.11 eV by exchange with itself.", "The charge +4 is stable by only 0.04 eV, which is within this method's error, so it may not be stable at all.", "At a charge of +5 and +4 it has in effect taken one Bi's site in the first supercell, so the atom without a site is the host's."]}, "run_times": ["HSE06 single point, with a search for lower states, in our DFT code (50 atoms): 181 s on 8 vCPUs (AMD EPYC).", "HSE06 relaxation, with a search for lower states, in our DFT code, 8 runs (50 to 51 atoms): 203 to 2,786 s each on 8 vCPUs (AMD EPYC, Intel Xeon).", "HSE06 band edges of the host in our DFT code (5 atoms): 5 s on 16 vCPUs (AMD EPYC).", "HSE06 relaxation of the host's own cell in our DFT code (5 atoms): 45 s on 8 vCPUs (Intel Xeon).", "HSE06 band edges of the host in our DFT code (5 atoms): 14 s on 8 vCPUs (AMD EPYC).", "DD-RSH-CAM single point, with a search for lower states, in our DFT code (50 atoms): 342 s on 8 vCPUs (AMD EPYC).", "DD-RSH-CAM relaxation, with a search for lower states, in our DFT code, 8 runs (50 to 51 atoms): 187 to 2,696 s each on 8 vCPUs (AMD EPYC, Intel Xeon).", "DD-RSH-CAM band edges of the host in our DFT code, 2 runs (5 atoms): 8 to 17 s each on 16 vCPUs (AMD EPYC, Intel Xeon).", "DD-RSH-CAM relaxation of the host's own cell in our DFT code (5 atoms): 32 s on 8 vCPUs (AMD EPYC).", "HSE06 relaxation, with a search for lower states, in our DFT code, 2 runs (51 atoms): 15 to 28 s each on one H100.", "DD-RSH-CAM relaxation, with a search for lower states, in our DFT code, 2 runs (51 atoms): 22 to 34 s each on one H100.", "HSE06 single point of a reference in our DFT code (1 atoms): 13 s on 8 vCPUs (AMD EPYC).", "r²SCAN+rVV10 single point, with a search for lower states, in our DFT code, 3 runs (50 to 51 atoms): 112 to 504 s each on 8 vCPUs (AMD EPYC 9755, Intel Xeon).", "r²SCAN+rVV10 single point of a reference in our DFT code (1 atoms): 7 s on 8 vCPUs (Intel Xeon)."]}